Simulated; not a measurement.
{"material": "amorphous Ta₅₁Mg₂₉Si₁₂Hf₈ oxide", "family": "amorphous high-κ oxides", "design": {"base": "Ta", "second": "Si", "second_percent": 12, "third": "Mg", "third_percent": 29, "fourth": "Hf", "fourth_percent": 8, "nitrogen": 0}, "nominal_atomic_percent": {"Hf": 2.7, "Mg": 9.78, "O": 66.27, "Si": 4.05, "Ta": 17.2}, "method": "One cell of this glass, which learned potentials quenched from the melt and DFT then relaxed. One cell's values scatter about the glass's. Springs kept the hot anions from pairing. So fast a quench leaves more disorder than a real glass has, and the composition may really crystallise or unmix. VASP then calculated the cells in r²SCAN+rVV10 at one k-point, without spin. A cell counts as relaxed if no force is over 0.15 eV/Å. A learned potential proposes how the ions follow a strain or a field, and directions in which it slides are pinned. That can leave one cell's modulus a fifth too high. The moduli are Voigt's averages, an upper bound. Neighbours are counted within 1.32 times the cation's usual distance to its three nearest anions, and their means are over the cations. The mean bond length averages each kind of bond's median. The formation energy is from the elements' crystals and molecules, whose runs had their own cutoff and k-meshes, with no correction. The electrons' responses are plain r²SCAN's. The spectrum is of independent electrons on a finer mesh, with the empty bands raised by HSE06's shift. Tauc's line is fitted where α is 30,000 to 200,000 per cm, and no gap is given where it ends well below the cells' lowest transitions. The index is at 633 nm, from ε∞ in a finite field, with that spectrum's dispersion.", "check_against_measurements": {"summary": "Against measurements on dense films and bulk glasses of oxides and oxynitrides, this method's mean error, and its root-mean-square error in a change, were: density 1% low and 5% (45 cases); Young's modulus 18% low and 21% (29 cases); index 1% high and 3% (34 cases); dielectric constant κ 3% low and 37% (76 cases); Tauc gap 13% low and 23% (31 cases, and 1 with no value). Over amorphous materials of all sorts, they were 1% high and 2% for 50 bond lengths, and 1% high and 13% for 53 coordination numbers. No formation energy or thermal conductivity was compared.", "properties": {"density": {"bar": "met", "least_change_taken_as_resolved": "12%"}, "Young's modulus": {"bar": "missed, with an error in a change of 21% (23% among films), against a bar of 11% and 64% for predicting no change", "least_change_taken_as_resolved": "26%"}, "refractive index": {"bar": "missed, with an error in a change of 4.1% among films, against a bar of 3.5% and 19% for predicting no change", "least_change_taken_as_resolved": "7%"}, "dielectric constant κ": {"bar": "missed, with an error in a change of 37% (45% among films), against a bar of 15% and 90% for predicting no change", "least_change_taken_as_resolved": "57%"}, "Tauc gap": {"bar": "missed, with an error in a change of 23%, against a bar of 9% and 39% for predicting no change", "least_change_taken_as_resolved": "26%"}, "mean bond length": {"bar": "missed, with an error in a change of 2.7% among films, against a bar of 2% and 22% for predicting no change", "least_change_taken_as_resolved": "4%"}, "mean coordination number": {"bar": "missed, with an error in a change of 13% (15% among films), against a bar of 10% and 69% for predicting no change", "least_change_taken_as_resolved": "17%"}}}, "atoms_in_the_cell": {"Hf": 3, "Mg": 10, "O": 69, "Si": 4, "Ta": 18}, "density_g_per_cm3": 6.707, "youngs_modulus_gpa": 115.517, "mean_coordination": 5.486, "mean_bond_length_angstrom": 1.973, "formation_energy_ev_per_atom": -3.096, "static_dielectric_constant": 14.308, "refractive_index": 1.974, "tauc_gap_ev": 5.002, "bulk_modulus_gpa": 90.453, "shear_modulus_gpa": 44.873, "electronic_dielectric_constant": 3.768, "hse06_gap_between_levels_at_gamma_ev": 4.921, "failures": [], "structure_from_the_learned_potential": {"cubic_cell_side_angstrom": 10.965, "positions_angstrom": {"Hf": [[7.369, 1.196, 3.162], [9.679, 3.585, 1.205], [1.797, 7.477, 7.341]], "Mg": [[3.133, 10.392, 10.051], [0.565, 0.939, 7.975], [6.918, 6.838, 2.124], [4.161, 0.292, 4.888], [10.629, 1.172, 3.037], [5.091, 1.71, 0.907], [2.503, 10.759, 1.842], [7.626, 10.892, 9.758], [4.851, 6.154, 6.137], [0.184, 6.305, 4.441]], "O": [[7.735, 1.451, 5.116], [5.514, 3.886, 0.682], [9.92, 5.45, 1.635], [0.565, 0.383, 1.496], [10.773, 10.693, 4.341], [5.045, 4.631, 9.006], [0.315, 8.25, 4.121], [7.14, 4.725, 2.77], [5.977, 1.931, 9.954], [5.132, 5.901, 2.051], [7.598, 3.405, 8.349], [8.267, 9.077, 4.863], [2.852, 9.107, 8.542], [2.852, 4.167, 10.454], [10.048, 4.661, 7.844], [3.762, 2.243, 4.812], [3.821, 6.91, 7.684], [2.637, 10.515, 3.844], [3.509, 1.523, 9.103], [7.27, 5.635, 9.351], [8.17, 3.614, 0.004], [4.022, 6.847, 4.503], [1.285, 0.635, 9.993], [9.803, 1.631, 7.22], [5.934, 10.682, 4.156], [6.731, 6.91, 4.162], [3.584, 4.447, 6.033], [4.506, 10.811, 6.795], [0.695, 6.925, 0.552], [0.509, 7.59, 8.858], [6.465, 0.333, 1.451], [6.877, 5.911, 6.492], [5.552, 8.497, 6.037], [8.759, 10.741, 2.813], [1.546, 0.259, 6.409], [3.88, 4.14, 2.955], [8.264, 3.906, 6.067], [6.1, 8.719, 2.405], [7.911, 6.894, 0.39], [5.83, 4.112, 4.877], [9.076, 2.387, 2.658], [7.113, 0.825, 7.97], [0.921, 6.027, 6.233], [1.931, 5.457, 8.395], [0.138, 8.796, 6.646], [4.291, 10.135, 0.859], [3.093, 1.635, 0.84], [2.745, 8.706, 6.018], [10.46, 9.08, 1.605], [6.786, 9.264, 10.877], [5.348, 2.473, 6.887], [10.644, 10.316, 8.886], [5.863, 2.527, 2.649], [9.603, 8.433, 10.36], [1.015, 3.402, 5.648], [8.139, 9.319, 8.589], [8.831, 7.65, 2.662], [8.807, 7.041, 8.133], [5.813, 7.869, 8.8], [2.71, 7.631, 2.047], [1.829, 9.336, 0.24], [1.757, 5.289, 3.592], [9.213, 0.37, 10.868], [3.219, 7.034, 10.582], [0.404, 3.015, 0.32], [1.222, 2.446, 3.175], [5.092, 10.288, 9.103], [9.303, 5.704, 4.562], [1.252, 2.879, 8.487]], "Si": [[5.557, 4.163, 2.346], [2.056, 7.765, 0.547], [5.857, 9.808, 1.167], [4.687, 3.325, 5.687]], "Ta": [[8.178, 5.212, 7.697], [8.108, 2.047, 6.841], [2.259, 3.467, 4.188], [6.474, 8.86, 4.45], [7.479, 7.802, 9.625], [7.558, 5.212, 4.642], [10.084, 8.663, 8.245], [3.458, 6.175, 2.977], [10.776, 10.431, 0.039], [3.498, 5.574, 9.417], [1.979, 2.39, 10.473], [6.552, 3.786, 10.03], [9.708, 9.239, 3.496], [1.418, 9.887, 5.201], [5.082, 1.072, 8.227], [4.525, 8.966, 7.724], [0.804, 4.305, 7.299], [9.781, 7.281, 1.004]]}}, "structure_relaxed_by_dft": {"cubic_cell_side_angstrom": 10.915, "positions_angstrom": {"Hf": [[7.323, 1.206, 3.124], [9.692, 3.55, 1.217], [1.802, 7.417, 7.293]], "Mg": [[3.104, 10.337, 9.992], [0.598, 0.927, 7.96], [6.866, 6.808, 2.155], [4.171, 0.362, 4.862], [10.521, 1.135, 3.03], [5.067, 1.72, 0.887], [2.496, 10.756, 1.837], [7.611, 10.817, 9.711], [5.099, 6.368, 6.002], [0.178, 6.276, 4.388]], "O": [[7.68, 1.422, 5.081], [5.512, 3.867, 0.666], [9.841, 5.414, 1.681], [0.565, 0.365, 1.515], [10.741, 10.653, 4.354], [5.099, 4.597, 8.913], [0.367, 8.218, 4.113], [7.006, 4.641, 2.892], [5.982, 1.892, 9.907], [5.09, 5.882, 2.041], [7.647, 3.348, 8.314], [8.26, 9.028, 4.895], [2.823, 9.03, 8.511], [2.922, 4.149, 10.35], [10.143, 4.6, 7.688], [3.711, 2.287, 4.749], [3.858, 6.847, 7.556], [2.659, 10.504, 3.825], [3.501, 1.487, 9.103], [7.346, 5.57, 9.333], [8.165, 3.573, 0.044], [3.895, 6.801, 4.514], [1.28, 0.638, 9.959], [9.793, 1.544, 7.166], [5.909, 10.656, 4.137], [6.633, 6.882, 4.174], [3.067, 4.176, 6.205], [4.504, 10.755, 6.751], [0.679, 6.86, 0.551], [0.528, 7.544, 8.825], [6.423, 0.338, 1.432], [7.058, 5.995, 6.506], [5.559, 8.442, 6.011], [8.721, 10.689, 2.828], [1.598, 0.277, 6.401], [3.807, 4.131, 2.906], [8.183, 3.84, 6.012], [6.081, 8.692, 2.395], [7.849, 6.872, 0.424], [5.475, 4.457, 5.19], [9.007, 2.379, 2.659], [7.082, 0.782, 7.919], [0.958, 6.007, 6.141], [1.957, 5.461, 8.35], [0.171, 8.767, 6.606], [4.247, 10.069, 0.84], [3.085, 1.652, 0.859], [2.799, 8.699, 6.017], [10.427, 9.026, 1.629], [6.757, 9.224, 10.81], [5.206, 2.475, 6.884], [10.596, 10.279, 8.855], [5.766, 2.507, 2.677], [9.571, 8.422, 10.338], [0.777, 3.322, 5.446], [8.1, 9.245, 8.528], [8.771, 7.617, 2.687], [8.852, 6.977, 8.169], [5.772, 7.776, 8.773], [2.682, 7.638, 2.021], [1.777, 9.281, 0.178], [1.695, 5.241, 3.526], [9.159, 0.398, 10.837], [3.215, 7.014, 10.508], [0.418, 3.042, 0.235], [1.124, 2.438, 3.01], [5.061, 10.211, 9.061], [9.243, 5.724, 4.551], [1.327, 2.839, 8.385]], "Si": [[5.459, 4.141, 2.324], [2.032, 7.722, 0.514], [5.817, 9.76, 1.141], [4.431, 3.389, 5.8]], "Ta": [[8.301, 5.146, 7.679], [8.103, 1.984, 6.806], [2.146, 3.407, 4.09], [6.477, 8.853, 4.419], [7.446, 7.729, 9.574], [7.526, 5.192, 4.689], [10.058, 8.62, 8.206], [3.393, 6.157, 2.953], [10.723, 10.387, 0.038], [3.558, 5.585, 9.312], [2.019, 2.408, 10.39], [6.571, 3.756, 9.968], [9.689, 9.19, 3.511], [1.453, 9.856, 5.183], [5.075, 1.056, 8.205], [4.48, 8.929, 7.663], [1.002, 4.229, 7.111], [9.723, 7.248, 1.02]]}}, "run_times": ["melt and quench on the learned potential PET-MAD-S 1.6 (with VASP's single points, to correct its pressure), 6 runs (97 to 104 atoms): 5,384 to 6,916 s each on 4 vCPUs (AMD EPYC).", "r²SCAN+rVV10 relaxation in VASP, 6 runs (97 to 104 atoms): 283 to 1,021 s each on 16 vCPUs (AMD EPYC, Intel Xeon).", "r²SCAN response to a field in VASP, 4 runs (97 to 104 atoms): 1,060 to 1,998 s each on 16 vCPUs (AMD EPYC, Intel Xeon).", "r²SCAN+rVV10 force constants in VASP, 4 runs (97 to 104 atoms): 538 to 1,090 s each on 16 vCPUs (AMD EPYC, Intel Xeon).", "r²SCAN+rVV10 elastic constants in VASP, 6 runs (97 to 104 atoms): 828 to 1,269 s each on 16 vCPUs (AMD EPYC, Intel Xeon).", "HSE06 levels in VASP, 4 runs (97 to 104 atoms): 219 to 363 s each on 16 vCPUs (AMD EPYC).", "r²SCAN optical spectrum in VASP, 4 runs (97 to 104 atoms): 629 to 1,020 s each on 16 vCPUs (AMD EPYC)."]}